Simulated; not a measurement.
{"series": "A molecule breaks one of a surface atom's bonds (the etchant: HF; the proton's relay: none; the surface: Si(100)-(2×1), with one F on each dimer atom; the site: 1; the atom's end groups: F; the atom's bonds to the solid: 3; the dopant: P; the kind of bond: one to the solid)", "what_changes": "the bond", "about": "These values are gathered from the members' own records, and the series may have further members that aren't given here. A pair of members is compared in the methods that have both. The methods disagree on it if two put it in opposite orders, each by more than any stated margin, and it's otherwise too close to tell if one is within that margin. Signs are counted likewise. A percentage is null where the mean size is within the margin. Agreement between methods doesn't show that they're right.", "quantities": [{"quantity": "the barrier from the lowest earlier minimum on the surface to the saddle, in eV", "methods_and_checks": ["Plane-wave PAW DFT on slabs in VASP 6.6.1, with no zero-point terms. A learned potential proposed the structures, r²SCAN+rVV10 converged them, and any other method is a single point on those. Where 17 saddles from the same search were set against experiments, mostly for small molecules on silicon and metals, r²SCAN+rVV10's energy from the gas was off by 0.38 eV on average (70% of their mean size), and too low in 16. Against seven measured activation energies of eliminations from silanes, halodisilanes and germanes in the gas, r²SCAN+rVV10 with zero-point terms was off by 0.18 eV on average (8%), and missed our mark on the changes between like reactions (0.28 eV off, or about 100% of their mean size). On those molecules ωB97M-V (7%) and CCSD(T) (5%) met our marks. The highest step of one atom's removal didn't predict the measured activation energies of eight whole etches of Si and SiO₂, and missed our mark. Three of those, all by halogens or their atoms, had a stage for which no path to a stable product was found, and the other five were off by 0.8 eV on average (about 80%). These checks, and any counts of repeated searches, are from calculations in our DFT code, another code. The quickest 26 of 28 steps that were searched afresh in both codes had the same sort of outcome, though in one a search found only a part of the path. Their r²SCAN+rVV10 barriers and other energies differed by a mean 0.018 eV (under 2%), and by at most 0.05 eV but for two reaction energies (0.13 and 0.28 eV), whose searches probably found different products. The other 2 weren't compared. RPBE has no dispersion term, so can put a state that dispersion binds, as it does a large adsorbed molecule, far too high. The methods' agreement is therefore also counted without it."], "members": [{"member": "to *Si (a back bond)", "note": "Its own record lists a doubt.", "r²SCAN+rVV10": 1.64, "HSE06-D3(BJ)": 1.78, "rev-vdW-DF2": 1.57, "RPBE": 1.59}, {"member": "to *SiF (a dimer bond)", "note": "Its own record lists a doubt.", "r²SCAN+rVV10": 1.55, "HSE06-D3(BJ)": 1.64, "rev-vdW-DF2": 1.44, "RPBE": 1.49}], "agreement": {"margin": 0.03, "all methods but RPBE": {"on_each_member's_sign": {"agree": 2, "disagree": 0}, "on_each_pair's_order": {"agree": 1, "disagree": 0}}, "all methods": {"on_each_member's_sign": {"agree": 2, "disagree": 0}, "on_each_pair's_order": {"agree": 1, "disagree": 0}}, "HSE06-D3(BJ) against r²SCAN+rVV10": {"on_each_member's_sign": {"agree": 2, "disagree": 0}, "on_each_pair's_order": {"agree": 1, "disagree": 0}, "mean_difference": 0.115, "mean_absolute_difference_as_percent_of_the_mean_size": 7.2, "mean_absolute_difference_in_changes_between_members_as_percent_of_their_mean_size": 55.6}, "rev-vdW-DF2 against r²SCAN+rVV10": {"on_each_member's_sign": {"agree": 2, "disagree": 0}, "on_each_pair's_order": {"agree": 1, "disagree": 0}, "mean_difference": -0.09, "mean_absolute_difference_as_percent_of_the_mean_size": 5.6, "mean_absolute_difference_in_changes_between_members_as_percent_of_their_mean_size": 44.4}, "RPBE against r²SCAN+rVV10": {"on_each_member's_sign": {"agree": 2, "disagree": 0}, "on_each_pair's_order": {"agree": 1, "disagree": 0}, "mean_difference": -0.055, "mean_absolute_difference_as_percent_of_the_mean_size": 3.4, "mean_absolute_difference_in_changes_between_members_as_percent_of_their_mean_size": 11.1}}}, {"quantity": "the largest rise on the whole way from the reactants to the products, any desorption included, in eV", "methods_and_checks": ["Plane-wave PAW DFT on slabs in VASP 6.6.1, with no zero-point terms. A learned potential proposed the structures, r²SCAN+rVV10 converged them, and any other method is a single point on those. Where 17 saddles from the same search were set against experiments, mostly for small molecules on silicon and metals, r²SCAN+rVV10's energy from the gas was off by 0.38 eV on average (70% of their mean size), and too low in 16. Against seven measured activation energies of eliminations from silanes, halodisilanes and germanes in the gas, r²SCAN+rVV10 with zero-point terms was off by 0.18 eV on average (8%), and missed our mark on the changes between like reactions (0.28 eV off, or about 100% of their mean size). On those molecules ωB97M-V (7%) and CCSD(T) (5%) met our marks. The highest step of one atom's removal didn't predict the measured activation energies of eight whole etches of Si and SiO₂, and missed our mark. Three of those, all by halogens or their atoms, had a stage for which no path to a stable product was found, and the other five were off by 0.8 eV on average (about 80%). These checks, and any counts of repeated searches, are from calculations in our DFT code, another code. The quickest 26 of 28 steps that were searched afresh in both codes had the same sort of outcome, though in one a search found only a part of the path. Their r²SCAN+rVV10 barriers and other energies differed by a mean 0.018 eV (under 2%), and by at most 0.05 eV but for two reaction energies (0.13 and 0.28 eV), whose searches probably found different products. The other 2 weren't compared. RPBE has no dispersion term, so can put a state that dispersion binds, as it does a large adsorbed molecule, far too high. The methods' agreement is therefore also counted without it."], "members": [{"member": "to *Si (a back bond)", "note": "Its own record lists a doubt.", "r²SCAN+rVV10": 1.64, "HSE06-D3(BJ)": 1.78, "rev-vdW-DF2": 1.57, "RPBE": 1.59}, {"member": "to *SiF (a dimer bond)", "note": "Its own record lists a doubt.", "r²SCAN+rVV10": 1.55, "HSE06-D3(BJ)": 1.64, "rev-vdW-DF2": 1.44, "RPBE": 1.49}], "agreement": {"margin": 0.03, "all methods but RPBE": {"on_each_member's_sign": {"agree": 2, "disagree": 0}, "on_each_pair's_order": {"agree": 1, "disagree": 0}}, "all methods": {"on_each_member's_sign": {"agree": 2, "disagree": 0}, "on_each_pair's_order": {"agree": 1, "disagree": 0}}, "HSE06-D3(BJ) against r²SCAN+rVV10": {"on_each_member's_sign": {"agree": 2, "disagree": 0}, "on_each_pair's_order": {"agree": 1, "disagree": 0}, "mean_difference": 0.115, "mean_absolute_difference_as_percent_of_the_mean_size": 7.2, "mean_absolute_difference_in_changes_between_members_as_percent_of_their_mean_size": 55.6}, "rev-vdW-DF2 against r²SCAN+rVV10": {"on_each_member's_sign": {"agree": 2, "disagree": 0}, "on_each_pair's_order": {"agree": 1, "disagree": 0}, "mean_difference": -0.09, "mean_absolute_difference_as_percent_of_the_mean_size": 5.6, "mean_absolute_difference_in_changes_between_members_as_percent_of_their_mean_size": 44.4}, "RPBE against r²SCAN+rVV10": {"on_each_member's_sign": {"agree": 2, "disagree": 0}, "on_each_pair's_order": {"agree": 1, "disagree": 0}, "mean_difference": -0.055, "mean_absolute_difference_as_percent_of_the_mean_size": 3.4, "mean_absolute_difference_in_changes_between_members_as_percent_of_their_mean_size": 11.1}}}, {"quantity": "the saddle's energy from the gas, in eV", "methods_and_checks": ["Plane-wave PAW DFT on slabs in VASP 6.6.1, with no zero-point terms. A learned potential proposed the structures, r²SCAN+rVV10 converged them, and any other method is a single point on those. Where 17 saddles from the same search were set against experiments, mostly for small molecules on silicon and metals, r²SCAN+rVV10's energy from the gas was off by 0.38 eV on average (70% of their mean size), and too low in 16. Against seven measured activation energies of eliminations from silanes, halodisilanes and germanes in the gas, r²SCAN+rVV10 with zero-point terms was off by 0.18 eV on average (8%), and missed our mark on the changes between like reactions (0.28 eV off, or about 100% of their mean size). On those molecules ωB97M-V (7%) and CCSD(T) (5%) met our marks. The highest step of one atom's removal didn't predict the measured activation energies of eight whole etches of Si and SiO₂, and missed our mark. Three of those, all by halogens or their atoms, had a stage for which no path to a stable product was found, and the other five were off by 0.8 eV on average (about 80%). These checks, and any counts of repeated searches, are from calculations in our DFT code, another code. The quickest 26 of 28 steps that were searched afresh in both codes had the same sort of outcome, though in one a search found only a part of the path. Their r²SCAN+rVV10 barriers and other energies differed by a mean 0.018 eV (under 2%), and by at most 0.05 eV but for two reaction energies (0.13 and 0.28 eV), whose searches probably found different products. The other 2 weren't compared. RPBE has no dispersion term, so can put a state that dispersion binds, as it does a large adsorbed molecule, far too high. The methods' agreement is therefore also counted without it."], "members": [{"member": "to *Si (a back bond)", "note": "Its own record lists a doubt.", "r²SCAN+rVV10": 1.18, "HSE06-D3(BJ)": 1.43, "rev-vdW-DF2": 1.18, "RPBE": 1.59}, {"member": "to *SiF (a dimer bond)", "note": "Its own record lists a doubt.", "r²SCAN+rVV10": 1.14, "HSE06-D3(BJ)": 1.33, "rev-vdW-DF2": 1.09, "RPBE": 1.48}], "agreement": {"margin": 0.03, "all methods but RPBE": {"on_each_member's_sign": {"agree": 2, "disagree": 0}, "on_each_pair's_order": {"agree": 1, "disagree": 0}}, "all methods": {"on_each_member's_sign": {"agree": 2, "disagree": 0}, "on_each_pair's_order": {"agree": 1, "disagree": 0}}, "HSE06-D3(BJ) against r²SCAN+rVV10": {"on_each_member's_sign": {"agree": 2, "disagree": 0}, "on_each_pair's_order": {"agree": 1, "disagree": 0}, "mean_difference": 0.22, "mean_absolute_difference_as_percent_of_the_mean_size": 19.0, "mean_absolute_difference_in_changes_between_members_as_percent_of_their_mean_size": 150.0}, "rev-vdW-DF2 against r²SCAN+rVV10": {"on_each_member's_sign": {"agree": 2, "disagree": 0}, "on_each_pair's_order": {"agree": 1, "disagree": 0}, "mean_difference": -0.025, "mean_absolute_difference_as_percent_of_the_mean_size": 2.2, "mean_absolute_difference_in_changes_between_members_as_percent_of_their_mean_size": 125.0}, "RPBE against r²SCAN+rVV10": {"on_each_member's_sign": {"agree": 2, "disagree": 0}, "on_each_pair's_order": {"agree": 1, "disagree": 0}, "mean_difference": 0.375, "mean_absolute_difference_as_percent_of_the_mean_size": 32.3, "mean_absolute_difference_in_changes_between_members_as_percent_of_their_mean_size": 175.0}}}, {"quantity": "the adsorption energy, in eV", "methods_and_checks": ["Plane-wave PAW DFT on slabs in VASP 6.6.1, with no zero-point terms. A learned potential proposed the structures, r²SCAN+rVV10 converged them, and any other method is a single point on those. Where 17 saddles from the same search were set against experiments, mostly for small molecules on silicon and metals, r²SCAN+rVV10's energy from the gas was off by 0.38 eV on average (70% of their mean size), and too low in 16. Against seven measured activation energies of eliminations from silanes, halodisilanes and germanes in the gas, r²SCAN+rVV10 with zero-point terms was off by 0.18 eV on average (8%), and missed our mark on the changes between like reactions (0.28 eV off, or about 100% of their mean size). On those molecules ωB97M-V (7%) and CCSD(T) (5%) met our marks. The highest step of one atom's removal didn't predict the measured activation energies of eight whole etches of Si and SiO₂, and missed our mark. Three of those, all by halogens or their atoms, had a stage for which no path to a stable product was found, and the other five were off by 0.8 eV on average (about 80%). These checks, and any counts of repeated searches, are from calculations in our DFT code, another code. The quickest 26 of 28 steps that were searched afresh in both codes had the same sort of outcome, though in one a search found only a part of the path. Their r²SCAN+rVV10 barriers and other energies differed by a mean 0.018 eV (under 2%), and by at most 0.05 eV but for two reaction energies (0.13 and 0.28 eV), whose searches probably found different products. The other 2 weren't compared. RPBE has no dispersion term, so can put a state that dispersion binds, as it does a large adsorbed molecule, far too high. The methods' agreement is therefore also counted without it."], "members": [{"member": "to *Si (a back bond)", "note": "Its own record lists a doubt.", "r²SCAN+rVV10": -0.46, "HSE06-D3(BJ)": -0.35, "rev-vdW-DF2": -0.38, "RPBE": -0.01}, {"member": "to *SiF (a dimer bond)", "note": "Its own record lists a doubt.", "r²SCAN+rVV10": -0.42, "HSE06-D3(BJ)": -0.31, "rev-vdW-DF2": -0.35, "RPBE": -0.01}], "agreement": {"margin": 0.03, "all methods but RPBE": {"on_each_member's_sign": {"agree": 2, "disagree": 0}, "on_each_pair's_order": {"agree": 0, "disagree": 0, "too_close_to_tell": 1}}, "all methods": {"on_each_member's_sign": {"agree": 0, "disagree": 0, "too_close_to_tell": 2}, "on_each_pair's_order": {"agree": 0, "disagree": 0, "too_close_to_tell": 1}}, "HSE06-D3(BJ) against r²SCAN+rVV10": {"on_each_member's_sign": {"agree": 2, "disagree": 0}, "on_each_pair's_order": {"agree": 1, "disagree": 0}, "mean_difference": 0.11, "mean_absolute_difference_as_percent_of_the_mean_size": 25.0, "mean_absolute_difference_in_changes_between_members_as_percent_of_their_mean_size": 0.0}, "rev-vdW-DF2 against r²SCAN+rVV10": {"on_each_member's_sign": {"agree": 2, "disagree": 0}, "on_each_pair's_order": {"agree": 0, "disagree": 0, "too_close_to_tell": 1}, "mean_difference": 0.075, "mean_absolute_difference_as_percent_of_the_mean_size": 17.0, "mean_absolute_difference_in_changes_between_members_as_percent_of_their_mean_size": 25.0}, "RPBE against r²SCAN+rVV10": {"on_each_member's_sign": {"agree": 0, "disagree": 0, "too_close_to_tell": 2}, "on_each_pair's_order": {"agree": 0, "disagree": 0, "too_close_to_tell": 1}, "mean_difference": 0.43, "mean_absolute_difference_as_percent_of_the_mean_size": 97.7, "mean_absolute_difference_in_changes_between_members_as_percent_of_their_mean_size": 100.0}}}, {"quantity": "the reaction energy, in eV", "methods_and_checks": ["Plane-wave PAW DFT on slabs in VASP 6.6.1, with no zero-point terms. A learned potential proposed the structures, r²SCAN+rVV10 converged them, and any other method is a single point on those. Where 17 saddles from the same search were set against experiments, mostly for small molecules on silicon and metals, r²SCAN+rVV10's energy from the gas was off by 0.38 eV on average (70% of their mean size), and too low in 16. Against seven measured activation energies of eliminations from silanes, halodisilanes and germanes in the gas, r²SCAN+rVV10 with zero-point terms was off by 0.18 eV on average (8%), and missed our mark on the changes between like reactions (0.28 eV off, or about 100% of their mean size). On those molecules ωB97M-V (7%) and CCSD(T) (5%) met our marks. The highest step of one atom's removal didn't predict the measured activation energies of eight whole etches of Si and SiO₂, and missed our mark. Three of those, all by halogens or their atoms, had a stage for which no path to a stable product was found, and the other five were off by 0.8 eV on average (about 80%). These checks, and any counts of repeated searches, are from calculations in our DFT code, another code. The quickest 26 of 28 steps that were searched afresh in both codes had the same sort of outcome, though in one a search found only a part of the path. Their r²SCAN+rVV10 barriers and other energies differed by a mean 0.018 eV (under 2%), and by at most 0.05 eV but for two reaction energies (0.13 and 0.28 eV), whose searches probably found different products. The other 2 weren't compared. RPBE has no dispersion term, so can put a state that dispersion binds, as it does a large adsorbed molecule, far too high. The methods' agreement is therefore also counted without it."], "members": [{"member": "to *Si (a back bond)", "note": "Its own record lists a doubt. It's to the lowest product found, which is at another bond or site than the path. The path's own is -0.66 eV in r²SCAN+rVV10.", "r²SCAN+rVV10": -0.82, "HSE06-D3(BJ)": -0.57, "rev-vdW-DF2": -0.67, "RPBE": -0.28}, {"member": "to *SiF (a dimer bond)", "note": "Its own record lists a doubt.", "r²SCAN+rVV10": -1.56, "HSE06-D3(BJ)": -1.26, "rev-vdW-DF2": -1.34, "RPBE": -0.79}], "agreement": {"margin": 0.03, "all methods but RPBE": {"on_each_member's_sign": {"agree": 2, "disagree": 0}, "on_each_pair's_order": {"agree": 1, "disagree": 0}}, "all methods": {"on_each_member's_sign": {"agree": 2, "disagree": 0}, "on_each_pair's_order": {"agree": 1, "disagree": 0}}, "HSE06-D3(BJ) against r²SCAN+rVV10": {"on_each_member's_sign": {"agree": 2, "disagree": 0}, "on_each_pair's_order": {"agree": 1, "disagree": 0}, "mean_difference": 0.275, "mean_absolute_difference_as_percent_of_the_mean_size": 23.1, "mean_absolute_difference_in_changes_between_members_as_percent_of_their_mean_size": 6.8}, "rev-vdW-DF2 against r²SCAN+rVV10": {"on_each_member's_sign": {"agree": 2, "disagree": 0}, "on_each_pair's_order": {"agree": 1, "disagree": 0}, "mean_difference": 0.185, "mean_absolute_difference_as_percent_of_the_mean_size": 15.5, "mean_absolute_difference_in_changes_between_members_as_percent_of_their_mean_size": 9.5}, "RPBE against r²SCAN+rVV10": {"on_each_member's_sign": {"agree": 2, "disagree": 0}, "on_each_pair's_order": {"agree": 1, "disagree": 0}, "mean_difference": 0.655, "mean_absolute_difference_as_percent_of_the_mean_size": 55.0, "mean_absolute_difference_in_changes_between_members_as_percent_of_their_mean_size": 31.1}}}]}